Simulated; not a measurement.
{"formula": "Sc4Pd2ZnIn", "space_group": "R-3m", "property": "orbital make-up of the electronic states", "method": {"name": "r²SCAN, with Löwdin's projections of the states", "program": "our DFT code", "known_error": "In our tests on 61 crystals, our DFT code and VASP agreed within 0.05 eV on a centre and 1 point on a share nine times in ten, but another choice of orbitals often changes a share by 10 to 60% of itself, and typically moves a centre by 0.1 eV, or by 0.3 for an early metal's d and 0.7 for a metal's p."}, "notes": ["Our DFT code projects the states on free atoms' orbitals, made orthogonal by Löwdin's method, and our own script averages over energy, so counts and shares are approximate.", "A shell's centre is the mean energy of the middle 80% of its filled states, over all its element's atoms, and its marks are the means around their 10% and 90% points. Its count includes its share of the bonds, so a formally empty shell has one too.", "In our tests against measurement (in arXiv:1505.05245 and arXiv:2007.11150), r²SCAN put the d states of Zn and Cd 1.6 to 3.2 eV too high.", "Energies are from the Fermi level, and states are counted down to −12 eV, or −17 for Sc 3d, Zn 3d, In 5s and In 5p. A shell may have gaps between its marks, so its centre is a mean and needn't be a level. Weight in a distant band can pull a mark far out, and the centre too.", "Densities of states are of both spins, and are converged to about 5%, except beside narrow peaks and in dips. Those at the Fermi level are averaged over about 0.1 eV, so beside a steep edge they take in its tail.", "The rest of the states lies in shells that aren't named, such as most elements' outer s, or in no orbital, as between the atoms. Most metals' empty p shells aren't projected on, so their neighbours' counts and shares take in part of that weight.", "The d shell of Sc is wide enough to take in part of the neighbours' states, so its weight in the filled states and at the Fermi level can be too high.", "These states are calculated without spin–orbit coupling, which would split In 5p."], "structure": {"cell": {"a": 4.767, "c": 23.356}, "sites": [["Sc", "6c", 0, 0, 0.1201], ["Sc", "6c", 0, 0, 0.3707], ["Pd", "6c", 0, 0, 0.2481], ["Zn", "3a", 0, 0, 0], ["In", "3b", 0, 0, 0.5]], "relaxed_in": "r²SCAN", "starting_structure": "a calculated one from the Alexandria database"}, "values": {"filled_shells": {"Sc 3d": {"electrons_per_atom": 1.8, "centre_eV": -1.95, "lower_mark_eV": -4.6, "upper_mark_eV": -0.3}, "Pd 4d": {"electrons_per_atom": 9.3, "centre_eV": -3.47, "lower_mark_eV": -4.0, "upper_mark_eV": -2.5}, "Zn 3d": {"electrons_per_atom": 9.9, "centre_eV": -7.41, "lower_mark_eV": -7.5, "upper_mark_eV": -7.4}, "In 5s": {"electrons_per_atom": 1.3, "centre_eV": -6.06, "lower_mark_eV": -7.5, "upper_mark_eV": -2.1}, "In 5p": {"electrons_per_atom": 2.8, "centre_eV": -2.34, "lower_mark_eV": -4.4, "upper_mark_eV": -0.6}}, "states_at_the_fermi_level_per_eV_per_atom": 0.63, "mean_states_per_eV_per_atom_in_ranges_from_the_fermi_level": {"−1.5 to 0 eV": 0.6, "−0.3 to 0 eV": 0.63, "0 to 0.3 eV": 0.66, "0 to 1.5 eV": 1.05}, "shares_at_the_fermi_level_percent": {"Sc 3d": 59, "Pd 4d": 10, "In 5p": 8, "In 5s": 1, "the rest": 22}, "states_at_the_fermi_level_per_eV_per_atom_of_its_element": {"Sc 3d": 0.74, "Pd 4d": 0.26, "Zn 3d": 0.01, "In 5s": 0.033, "In 5p": 0.41}}, "ground_state": {"method": "r²SCAN", "program": "our DFT code", "energy_above_hull_meV_per_atom": 52, "magnetic_order": "none"}, "notes_on_the_results": {"notes": ["Within 1.5 eV of the Fermi level the density of states, per eV and atom and averaged over about 0.1 eV, is highest (1.85) at +0.60 eV. It stays above half of that from +0.38 to +0.78 eV. Within 1.5 eV of the Fermi level it is lowest (0.44) at +0.85 eV."]}, "run_times": {"this_property": ["Our DFT code, r²SCAN single point with density of states (8 atoms, 9×9×9 k-mesh, 16×16×16 k-mesh for the density of states): 38 s on 16 vCPUs (AMD EPYC)."]}}